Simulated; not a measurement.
{"formula": "KTi3Bi5", "space_group": "P6/mmm", "property": "optical response and colour of a metal", "method": {"name": "r²SCAN+rVV10", "program": "dft", "known_error": "In our tests on 21 metals, its reflectance near 633 nm missed the measured one by 4 percentage points in the median, but by 19 to 28 in copper, TiN and AuAl₂, and in an earlier test by 38 in VN."}, "notes": ["The spectrum is that of independent particles, without local fields or spin–orbit coupling. The free electrons' damping isn't calculated, but taken as 0.1 eV. The transitions between bands are smeared by 0.1 eV, and their lifetimes, which would smooth peaks and dips, are left out.", "A reflectance is a flat surface's at normal incidence, and the colour is that of its mirror reflection in daylight. They and ε are means over polarisations. The film is free-standing and has that mean ε, and the sunlight is AM1.5G. The sphere is far smaller than the wavelength, and a value for a range is a mean over photon energy. The dip is the lowest clear local minimum from 390 to 750 nm, and its place is only rough.", "The lowest plasmon is taken as the first energy at which ε₁ rises through zero with an ε₂ under 2, or under 5 if that zero is sharp. The strongest peak of energy loss can lie far higher. Over 8 eV ε₁ often grazes zero, so the plasmon can be many eV wide, and another zero could have counted. Its energy hasn't been tested against measurement."], "structure": {"cell": {"a": 5.753, "c": 9.129}, "sites": [["K", "1a", 0, 0, 0], ["Ti", "3g", 0.5, 0, 0.5], ["Bi", "1b", 0, 0, 0.5], ["Bi", "4h", "1/3", "2/3", 0.2318]], "relaxed_in": "r²SCAN+rVV10", "starting_structure": "a calculated one from the Open Quantum Materials Database"}, "values": {"unscreened_plasma_energy_of_free_electrons_eV": 3.87, "least_unscreened_plasma_energy_over_polarisations_eV": 1.09, "polarisation_of_plasmon_and_onset": "across c", "lowest_plasmon_eV": 13.9, "interband_onset_eV": null, "reflectance_percent": {"450 nm": 41, "550 nm": 44, "633 nm": 34, "650 nm": 35}, "permittivity_at_633_nm": {"ε1": 6.5, "ε2": 8.0}, "dip_in_reflectance": {"wavelength_nm": 630, "reflectance_percent": 34}, "interband_ε2": {"0.5 eV": 32, "0.75 eV": 15, "1 eV": 12, "1.25 eV": 20, "1.5 eV": 12, "2 eV": 8.1, "3 eV": 10, "5 eV": 8.8}, "colour_CIELAB": {"L*": 70, "a*": -8, "b*": 1, "C*": 8}, "sunlight_absorbed_by_an_opaque_piece_percent": 52, "daylight_through_a_10_nm_film_percent": 35, "width_of_hyperbolic_range_eV": 0.24, "absorption_of_a_small_sphere_in_water_um2_per_um3": {"400 to 700 nm": 15, "700 to 1350 nm": 6.9}, "mean_interband_ε2_from_800_to_2500_nm": 17}, "ground_state": {"method": "r²SCAN+rVV10", "program": "dft", "energy_above_hull_meV_per_atom": 0, "magnetic_order": "none"}, "notes_on_the_results": {"notes": ["The free electrons' plasma energy is 3.87 eV (4.7 across c and 1.1 along c). The plasmon is given for light polarised across c, where the crystal conducts best. That polarisation's ε₁ first rises through zero at 1.84 eV, but with an ε₂ of 7.3 that is too damped to count as a plasmon. The lowest zero that is sharp, or has little loss, is the plasmon at 13.90 eV.", "Up to 8 eV, the mean ε₂ of the transitions between bands has local peaks of 33 at 0.5 eV, 20 at 1.2 eV and 14 at 2.3 eV. For light polarised across c, the ε₂ of the transitions between bands is already over 1 at 0.3 eV, the lowest energy that is looked at, so no onset is given. A clear window, in which it stays under 1 just above the plasmon, is looked for only where the plasmon lies under 5 eV.", "At 633 nm, depending on the polarisation, it reflects 33% across c and 37% along c, a contrast of 4 points.", "Between 0.5 and 5 eV, a small sphere of it in water absorbs with its most prominent peak at 1.76 eV, where its cross-section for each volume is 18 μm² per μm³ and ε is −2.7 + 7.3i for the polarisation that absorbs most. By 5 eV that cross-section has risen further, to 62. The sphere's plasmon needs ε₁ near −3.5 and a small ε₂.", "From 0.62 eV to 0.86 eV the crystal is hyperbolic: ε₁ is negative for one polarisation and positive for another, and in both larger in size than ε₂. The loss matters least at 0.76 eV, where ε is −32 + 24i across c and 12 + 4.4i along c. Its lower end is set by the negative ε₁, and just beyond it ε is −49 + 49i across c. Its upper end is set by the negative ε₁, and just beyond it ε is −17 + 18i across c."]}, "run_times": {"this_property": ["r²SCAN+rVV10 single point with independent-particle optics (9 atoms, 320 k-points, 149 bands, k·p interpolation between the k-points): 80 s on 4 vCPUs (AMD EPYC)."]}}